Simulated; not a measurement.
{"formula": "KNaTe", "space_group": "Pnma", "property": "point defect", "of": {"defect": "interstitial H"}, "method": {"name": "DD-RSH-CAM supercell at one k-point, with the atoms held where r²SCAN+rVV10 left them after a search in PBEsol, and corrected for its size", "program": "VASP 6.6.1, with our DFT code for the band gap and the permittivities, and pydefect 0.10.1 for the correction", "known_error": "Hydrogen's levels were 0.13 eV from measured ones on average in eight semiconductors."}, "notes": ["Charges from +1 to −1 were calculated, in a supercell of 48 atoms whose images lie 12.5 Å apart. There, at one k-point, VASP relaxed ten defect structures with PBEsol, and then, with r²SCAN+rVV10, the best at each charge that the defect held. A relaxation stops, often at its first step in the second functional, once it is predicted to gain under 4 meV more in the first or 8 meV in the second, and that gain is counted. One that runs out of steps may have up to 50 meV left. The size correction (after Kumagai and Oba) uses a static permittivity of 7.4 to 8.1 by axis.", "Only a few of its possible places were calculated, so a lower one may have been missed. Only the nearest neighbours are listed, so longer bonds may be left out.", "The remaining notes are on the crystal's structure and ground state.", "The gap in r²SCAN+rVV10 is typically 20 to 30% too narrow, by our tests.", "With spin–orbit coupling a gap in r²SCAN+rVV10 is usually too narrow, so it needn't be nearer the real one than the gap without."], "values": {"host_band_gap_eV": 3.8, "stable_charges": [1, -1], "transition_levels": [{"charges": "+1/-1", "above_valence_band_eV": 2.21, "below_conduction_band_eV": 1.59}]}, "structure": {"cell": {"a": 8.491, "b": 5.106, "c": 9.186}, "sites": [["K", "4c", 0.0113, 0.25, 0.1892], ["Na", "4c", 0.1473, 0.25, 0.5747], ["Te", "4c", 0.2767, 0.25, 0.8952]], "relaxed_in": "r²SCAN+rVV10", "starting_structure": "a measured one from the Crystallography Open Database"}, "ground_state": {"method": "r²SCAN+rVV10", "program": "our DFT code", "energy_above_hull_meV_per_atom": 0, "magnetic_order": "none"}, "notes_on_the_results": {"notes": ["VASP then ran DD-RSH-CAM on three of the defect's structures and on the perfect cell, with the atoms held. Those are the states that were stable in r²SCAN or might become so, and the hybrid hasn't tested any other charge. The valence-band top is the perfect cell's highest level, moved by r²SCAN's step from its k-point to the true top, and the gap of 3.8 eV is DD-RSH-CAM's by our DFT code. These values leave out spin–orbit coupling, which narrows the ground state's gap by 0.20 eV. DD-RSH-CAM's share of exact exchange falls from 100% at short range to 25% at long range, which is the inverse of the crystal's electronic permittivity, and is half way between at 0.4 Å.", "As the Fermi level rises through the gap, the defect's charge goes from +1 to −1. (+1/−1) lies 2.21 eV above the valence-band top and 1.59 eV below the conduction-band bottom. It takes more than one electron at once (negative U), and there the charge 0 lies 0.23 eV higher.", "Counting from the valence-band top, the study from r²SCAN+rVV10's energies, in HSE06's gap of 2.9 eV, has (+1/−1) at 1.62 eV. That puts (+1/−1) 1.28 eV below HSE06's conduction-band bottom.", "At a charge of +1, it has 1 Te at 1.71 Å. At a charge of −1, it has 1 Na at 2.09 Å and 3 K at 2.45 to 2.54 Å.", "The remaining notes are on the crystal's structure and ground state.", "An estimate puts this formula's other structure higher. It rests on a stored DFT result in our DFT code's r²SCAN, shifted by a fit to the scale of our DFT code's r²SCAN+rVV10. Only the shift depends on a structure that a learned potential relaxed."]}, "run_times": {"this_property": ["Our DFT code, r²SCAN DFPT permittivity and Born charges with their ground state (12 atoms, 54 k-points, 360-point k-mesh for the field's response in a reduced basis): 4.0 min on 16 vCPUs (Intel Xeon).", "Our DFT code, RPA@r²SCAN dielectric matrix at one q-point with its ground state (12 atoms, 2 k-points, 1,661 empty bands, 150 eV screening cutoff): 56 s on 16 vCPUs (Intel Xeon).", "Our DFT code, DD-RSH-CAM single point (12 atoms, 45 k-points): 61 s on 16 vCPUs (AMD EPYC).", "Our DFT code, r²SCAN single point, 2 runs (12 atoms): 6 s (24 k-points) and 15 s (90 k-points) on 4 vCPUs (Intel Xeon).", "Our DFT code, r²SCAN single point with band energies (12 atoms, 24 k-points, bands at 54 k-points): 7 s on 16 vCPUs (Intel Xeon).", "Our DFT code, r²SCAN single point with band energies, 2 runs (12 atoms, bands at 4 k-points): 9 s (24 k-points) and 12 s (54 k-points) on 4 vCPUs (Intel Xeon).", "Our DFT code, HSE06 single point (12 atoms, 45 k-points): 58 s on 16 vCPUs (Intel Xeon).", "Our DFT code, r²SCAN DFPT Γ-point phonons, permittivity and Born charges with their ground state (12 atoms, 54 k-points, 360-point k-mesh for the field's response in a reduced basis): 7.0 min on 16 vCPUs (Intel Xeon).", "pydefect, finite-size charge corrections, 12 runs: 2 to 3 s each on 4 vCPUs (AMD EPYC), summing to 25 s.", "Its runs, timed or not, include those on the perfect crystal, and the semilocal search for the defect's structures."]}}